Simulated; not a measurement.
{"formula": "LaAgCu2F8", "space_group": "I-4", "property": "magnetic ordering temperature, exchange couplings and magnons", "method": {"name": "r²SCAN+U (U = 3 eV on Cu) fit to collinear orders' energies, with a classical Monte Carlo", "program": "The DFT code and UppASD 6.0.2", "known_error": "Our tests had too few crystals with such spins to give its error."}, "notes": ["These values belong to the calculated collinear order, which may well not be the real one, and another order would have others.", "The couplings are from the energies of collinear orders, with the relaxed crystal held. 13 runs were made, in cells of up to 24 atoms. The k-meshes have 30 to 64 points.", "The Curie–Weiss temperature is much rougher than an ordering temperature, and can have the wrong sign where couplings compete.", "With the same couplings, quantum spins S would have mean-field and Curie–Weiss temperatures (S + 1)/S times as large as these classical ones.", "With a U the couplings and magnons may still be too strong. Classical spins order too low, which can hide that in the temperature.", "An element's sites are numbered as they come in the structure.", "The remaining notes are on the crystal's structure and ground state.", "In our tests on five chlorides and bromides, the gap in r²SCAN with a U was up to 1.5 eV too narrow. We have tested no fluoride, whose gap may be several eV too narrow.", "r²SCAN+U can choose the wrong magnetic order, or give one to a crystal that really has none.", "Where Cu is beyond divalent, the gap and the moments can be false: r²SCAN with a U gave both to LaCuO₃, whose films are paramagnetic metals (Wang et al., arXiv:2504.07369, 2025)."], "caution": "The crystal's structure or ground state is in some doubt; see the notes after the results.", "structure": {"cell": {"a": 5.682, "c": 10.367}, "sites": [["Ag", "2a", 0, 0, 0], ["La", "2c", 0, 0.5, 0.25], ["Cu", "2b", 0, 0, 0.5], ["Cu", "2d", 0, 0.5, 0.75], ["F", "8g", 0.1205, 0.2949, 0.4482], ["F", "8g", 0.1437, 0.7882, 0.795]], "relaxed_in": "r²SCAN+U (U = 3 eV on Cu)", "starting_structure": "a calculated one from the Alexandria database"}, "values": {"curie_temperature_K": null}, "ground_state": {"method": "r²SCAN+U", "program": "dft", "energy_above_hull_meV_per_atom": 93, "magnetic_order": "ferromagnetic", "kind_of_order_is_decided_in_this_method": false}, "notes_on_the_results": {"notes": ["Without a U, this fit gave KCuF₃ five times its measured temperature, so with spins on Cu none of the figures below is given as a value.", "They are fitted to E = −Σ J e·e over pairs of unit vectors, so a positive J favours parallel spins. There are 6 couplings, out to 6.9 Å, which take in those of longer bonds. The fit has no separate term for one bond within that reach, at 6.86 Å, so its coupling is either missing or taken in by others. The fit misses the energies by 0.00 meV per spin, where those energies span 0.16 meV per spin. The spins are Cu1 1.0 and Cu2 1.0 μB, by the orders' net moments. One of the orders lies 0.14 meV per spin below the calculated order.", "The chief couplings in meV, each with the first atom's number of such neighbours: Cu1–Cu2 +0.01 (4 at 3.85 Å), −0.01 (4 at 6.86 Å); Cu1–Cu1 −0.04 (4 at 5.68 Å), 0.00 (8 at 6.56 Å); Cu2–Cu2 −0.04 (4 at 5.68 Å), 0.00 (8 at 6.56 Å).", "All of one atom's couplings add up to: Cu1 −0.17, Cu2 −0.11 meV.", "Cooled in UppASD, the model ends in a spiral with a period of about 8.6 Å, 0.15 meV per spin below this order. In that state the Cu1–Cu1 pairs at 5.68 Å that are parallel in this order have a mean cosine of −0.95, and the Cu2–Cu2 pairs at 5.68 Å that are parallel in this order have a mean cosine of −0.95.", "In a classical Monte Carlo (UppASD) the cooled state orders at 0.29 K, against 0.61 K in mean field. That state isn't the collinear order that was calculated. The Curie–Weiss temperature is −0.53 K for these classical spins.", "The remaining notes are on the crystal's structure and ground state.", "The magnetic order is undecided, since the lowest states are too close to rank with confidence.", "The gap depends on the order: in r²SCAN+U and on the same k-points, another state, with opposed spins and no net moment, has a gap that is 0.06 eV wider."]}, "run_times": {"this_property": ["r²SCAN+U single point, 8 runs (spin-polarised): from 18 s (12 atoms, 4×4×4 k-mesh) to 58 s (24 atoms, 30 k-points) on 4 vCPUs (AMD EPYC), summing to 5.4 min.", "r²SCAN+U single point, 5 runs (24 atoms, spin-polarised): from 20 s (36 k-points) to 24 s (32 k-points) on 16 vCPUs (AMD EPYC), summing to 1.9 min.", "UppASD, classical Heisenberg Monte Carlo temperature scan with the model's ground state (2 spins and 20 couplings per cell, supercells of some thousands of spins): 58 s on 16 vCPUs (AMD EPYC).", "Together these used 68 vCPU-minutes."]}}